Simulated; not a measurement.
{"formula": "CdS", "space_group": "P6_3mc", "property": "Seebeck coefficient against doping and temperature", "of": {"carriers": "holes"}, "method": {"name": "Boltzmann equation at a constant relaxation time, on HSE06's bands with spin–orbit coupling, as our own script fitted them to its levels and r²SCAN's", "program": "The DFT code and BoltzTraP2 26.3.1", "known_error": "In our only tests with gaps over 1 eV in r²SCAN, on three oxides and TiCoSb, whose gaps reach 2.2 eV, it fell short of all 14 measured coefficients, typically by a third."}, "notes": ["BoltzTraP2 interpolated the bands from 77 k-points that symmetry leaves distinct, and misses further points near the edges by about 2 meV.", "Each mass is that of one parabolic band with as many holes and the same conductivity or Seebeck coefficient.", "The values without an axis are for grains of all orientations side by side.", "While one sign of carrier conducts, the coefficient depends on how the relaxation time changes with energy, and not on its length. The second set of values has scattering in proportion to the density of states, which in doped crystals missed measurements by more, nearly always falling short, and sometimes had the wrong sign.", "Doping only moves the Fermi level in the static crystal's bands, which is crude at 10²¹ per cm³. Phonon drag and polarons are left out, and whether the crystal can be so doped or so heated isn't calculated.", "The remaining notes are on the crystal's structure and ground state.", "The gap in r²SCAN+rVV10 is typically 20 to 30% too narrow, by our tests."], "caution": "Some of these results are doubtful; see the notes after them.", "values": {"net_doping_per_cm3": [1e+18, 1e+19, 1e+20, 1e+21], "seebeck_coefficient_microvolt_per_K": {"300 K": [565, 369, 190, 67], "600 K": [676, 478, 286, 120], "900 K": [735, 536, 340, 159]}, "seebeck_coefficient_with_scattering_by_density_of_states_microvolt_per_K": {"300 K": [478, 286, 125, 43], "600 K": [601, 404, 218, 82], "900 K": [667, 470, 277, 113]}, "seebeck_coefficient_by_axis_microvolt_per_K": {"a": {"300 K": [561, 365, 187, 66], "600 K": [672, 475, 282, 118], "900 K": [732, 534, 338, 158]}, "c": {"300 K": [576, 380, 198, 69], "600 K": [684, 486, 292, 123], "900 K": [740, 542, 345, 161]}}, "conductivity_over_relaxation_time_1e18_per_ohm_m_s": {"300 K": [0.023, 0.23, 2.3, 23], "600 K": [0.023, 0.23, 2.3, 23], "900 K": [0.023, 0.23, 2.3, 23]}, "conductivity_over_relaxation_time_by_axis_1e18_per_ohm_m_s": {"a": {"300 K": [0.025, 0.25, 2.4, 23], "600 K": [0.024, 0.24, 2.3, 23], "900 K": [0.023, 0.23, 2.3, 23]}, "c": {"300 K": [0.02, 0.2, 2.1, 23], "600 K": [0.022, 0.22, 2.2, 23], "900 K": [0.022, 0.22, 2.2, 23]}}, "fermi_level_below_the_valence_band_top_eV": {"300 K": [-0.1, -0.03, 0.04, 0.19], "600 K": [-0.26, -0.14, -0.01, 0.18], "900 K": [-0.45, -0.27, -0.08, 0.15]}, "conductivity_mass_in_electron_masses": {"300 K": [1.2, 1.2, 1.2, 1.2], "600 K": [1.2, 1.2, 1.2, 1.2], "900 K": [1.2, 1.2, 1.2, 1.2]}, "seebeck_mass_in_electron_masses": {"300 K": [1.7, 1.8, 1.9, 2.3], "600 K": [2.1, 2.1, 2.1, 2.2], "900 K": [2.2, 2.2, 2.2, 2.2]}, "highest_power_factor_over_relaxation_time_1e10_W_per_m_K2_s": {"300 K": 11, "600 K": 33, "900 K": 58}, "doping_at_that_power_factor_per_cm3": {"300 K": 5e+20, "600 K": 1e+21, "900 K": 1e+21}, "seebeck_coefficient_at_that_power_factor_microvolt_per_K": {"300 K": 93, "600 K": 122, "900 K": 159}, "with_a_coefficient_of_at_least_100_microvolt_per_K": {"highest_power_factor_over_relaxation_time_1e10_W_per_m_K2_s": {"300 K": 11}, "doping_at_that_power_factor_per_cm3": {"300 K": 5e+20}, "seebeck_coefficient_at_that_power_factor_microvolt_per_K": {"300 K": 100}}, "gap_of_these_bands_eV": 2.21}, "structure": {"cell": {"a": 4.146, "c": 6.731}, "sites": [["Cd", "2b", "1/3", "2/3", 0], ["S", "2b", "1/3", "2/3", 0.3773]], "relaxed_in": "r²SCAN+rVV10", "starting_structure": "a measured one from the Crystallography Open Database"}, "ground_state": {"method": "r²SCAN+rVV10", "program": "dft", "energy_above_hull_meV_per_atom": 0, "magnetic_order": "none"}, "notes_on_the_results": {"notes": ["The bands are r²SCAN's, corrected by a fit to HSE06's own levels at 57 k-points. Near the edges the fit misses a point that is left out of it by about 3 meV, on average.", "The bands have a gap of 2.21 eV, against a gap of 1.66 eV in r²SCAN with spin–orbit coupling.", "Within 0.3 eV of their top, the valence bands have maxima at Γ (one valley, shared by 2 bands) and at Γ (one valley, 0.07 eV lower).", "The highest power factor is sought among the dopings of 10¹⁷ to 10²¹ per cm³ that give the coefficient the carriers' own sign, and leave the Fermi level within 0.5 eV of the gap. At 900 K it is still rising at one of those limits. At 300 K its coefficient is under 100 μV/K in size, so the carriers' own conduction of heat would leave a poor thermoelectric."]}, "run_times": {"this_property": ["r²SCAN single point, 2 runs (4 atoms): 2 s (144 k-points) and 5 s (486 k-points) on 4 vCPUs (Intel Xeon).", "r²SCAN single point with band energies, 2 runs (4 atoms, 144 k-points): 3 s (bands at 3 k-points) and 7 s (bands at 64 k-points) on 4 vCPUs (Intel Xeon).", "r²SCAN+SOC single point with band energies, 4 runs (4 atoms, 144 k-points): from 19 s (bands at 13 k-points) to 44 s (bands at 48 k-points) on 4 vCPUs (Intel Xeon), summing to 2.3 min.", "Gaussian-process model of a hybrid's correction to the bands, 3 runs: 2 to 3 s each on 4 vCPUs (AMD EPYC), summing to 7 s.", "HSE06+SOC single point with band energies, 2 runs (4 atoms, 75 k-points, light settings): 1.7 min (bands at 20 k-points) and 3.7 min (bands at 27 k-points) on 16 vCPUs (AMD EPYC).", "BoltzTraP2, band interpolation and Boltzmann transport (4 atoms, 12 bands, 77 irreducible k-points): 9 s on 4 vCPUs (AMD EPYC).", "BoltzTraP2, band interpolation and search for valleys (4 atoms, 12 bands, 77 irreducible k-points): 6 s on 4 vCPUs (AMD EPYC).", "Together these used 99 vCPU-minutes."]}}